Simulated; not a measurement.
{"formula": "Na3AgPu2S6", "space_group": "C2/m", "property": "band gap", "method": {"name": "HSE06, without phonons or spin–orbit coupling", "program": "dft", "known_error": "We have no test on such magnets, and in our tests on four magnetic dioxides of actinides HSE06 missed the measured gap by 0.3 eV on average."}, "notes": ["The least direct gap is taken within one spin.", "Spin–orbit coupling, which is left out, splits a partly filled f shell, and may change this gap markedly.", "Coordinates of k are in the reciprocal axes of the conventional cell.", "The remaining notes are on the crystal's structure and ground state.", "A partly filled 5f shell has several states in r²SCAN, and a calculation can end in one that is up to 0.1 eV per atom above the lowest, with another gap and another ranking of the magnetic orders.", "r²SCAN puts the filled 5f levels of plutonium too high and the empty ones too low, so the real gap may be much wider than r²SCAN's.", "r²SCAN can choose the wrong magnetic order, or give one to a crystal that really has none."], "caution": "The crystal's structure or ground state is in some doubt; see the notes after the results.", "structure": {"cell": {"a": 6.836, "b": 11.973, "c": 6.986, "beta": 109.45}, "sites": [["Na", "2a", 0, 0, 0], ["Na", "4g", 0, 0.3404, 0], ["Ag", "2d", 0, 0.5, 0.5], ["Pu", "4h", 0, 0.1668, 0.5], ["S", "4i", 0.227, 0, 0.7308], ["S", "8j", 0.2495, 0.1748, 0.2714]], "relaxed_in": "r²SCAN", "starting_structure": "a calculated one from the Alexandria database"}, "values": {"band_gap_eV": 1.13, "gap_type": "indirect", "valence_top_at": "zone-boundary point k = (0.5, 0.5, −0.5)", "conduction_bottom_at": "Γ", "least_direct_gap_eV": 1.35, "least_direct_gap_at": "zone-boundary point k = (0, 1, 0.5)", "band_gap_with_spin_orbit_eV": null}, "ground_state": {"method": "r²SCAN", "program": "dft", "energy_above_hull_meV_per_atom": 10, "band_gap_eV": 0.36, "band_gap_with_spin_orbit_eV": 0.37, "magnetic_order": "ferromagnetic", "kind_of_order_is_decided_in_this_method": false}, "notes_on_the_results": {"notes": ["Both edges belong to the majority spin.", "HSE06 with spin–orbit coupling isn't set up here for magnets. The change that the coupling makes in r²SCAN would leave a gap of 1.14 eV, but what it does to this partly filled shell there needn't hold in HSE06.", "The remaining notes are on the crystal's structure and ground state.", "The ground state's moments on plutonium are the spins alone, without the orbital moments that spin–orbit coupling brings. The real moments on plutonium, and their order, may be quite different, or they may vanish.", "The magnetic order is undecided, since the lowest states are too close to rank with confidence."]}, "run_times": {"this_property": ["HSE06 single point with band energies, 2 runs (12 atoms, 3×3×3 k-mesh, bands at 7 k-points, spin-polarised): 3.8 to 4.6 min each on 16 vCPUs.", "PBEsol+U single point, 3 runs (12 atoms, 12 k-points, spin-polarised): 12 to 44 s each on 4 vCPUs (Intel Xeon), summing to 89 s.", "PBEsol+U search for the lowest filling of the orbitals (12 atoms, 12 k-points, spin-polarised, light settings): 62 s on 4 vCPUs (Intel Xeon).", "Together these used 2.4 vCPU-hours."]}}